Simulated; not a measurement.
{"formula": "CuGaSe2", "space_group": "I-42d", "property": "point defect", "of": {"defect": "Ga on Cu's site"}, "method": {"name": "HSE06 supercell at one k-point, with the atoms relaxed from where r²SCAN left them after a search in PBEsol, and corrected for its size, with r²SCAN's changes of energy in a larger supercell of 128 atoms", "program": "VASP 6.6.1, with our DFT code for the band gap and the permittivities, and pydefect 0.10.1 for the correction", "known_error": "This sort of defect wasn't checked systematically, but donors' levels deeper than 0.1 eV were 0.3 eV from measured ones on average, and anion vacancies' 0.5 eV; those tests had no larger supercell and no relaxation in the hybrid."}, "notes": ["Charges from +2 to 0 were calculated, in a supercell of 48 atoms whose images lie 10.5 Å apart. There, at one mean-value k-point, away from Γ, VASP relaxed nine defect structures with PBEsol, and then, with r²SCAN, the best at each charge that the defect held. A relaxation stops, often at its first step in the second functional, once it is predicted to gain under 4 meV more in the first or 8 meV in the second, and that gain is counted. One that runs out of steps may have up to 50 meV left. The size correction (after Kumagai and Oba) uses a static permittivity of 11.7 to 12.5 by axis.", "Only the nearest neighbours are listed, so longer bonds may be left out.", "The remaining notes are on the crystal's structure and ground state.", "r²SCAN puts Cu's and Ag's filled d levels too high, so such a compound's gap is typically 0.6 to 1.1 eV too narrow, and can close."], "caution": "Some of these results are doubtful; see the notes after them.", "values": {"host_band_gap_eV": 1.42, "stable_charges": [2, 0], "further_charges_may_be_stable": true, "transition_levels": [{"charges": "+2/0", "above_valence_band_eV": 1.15, "below_conduction_band_eV": 0.27}]}, "structure": {"cell": {"a": 5.608, "c": 11.099}, "sites": [["Cu", "4a", 0, 0, 0], ["Ga", "4b", 0, 0, 0.5], ["Se", "8d", 0.2464, 0.25, 0.125]], "relaxed_in": "r²SCAN", "starting_structure": "a measured one from the Crystallography Open Database"}, "ground_state": {"method": "r²SCAN", "program": "our DFT code", "energy_above_hull_meV_per_atom": 0, "magnetic_order": "none"}, "notes_on_the_results": {"notes": ["VASP then relaxed the perfect cell and four of the defect's structures in HSE06, on the same lattice. The perfect cell's atoms moved by up to 0.03 Å, which gained 0.07 eV, and the defect's structures were given the same moves beforehand. The valence-band top is the perfect cell's highest level, moved by r²SCAN's step from its k-point to the true top. The gap of 1.42 eV is HSE06's by our DFT code on r²SCAN's structure, plus the 0.07 eV by which relaxing widened it at the cell's k-point.", "With r²SCAN, VASP also relaxed the states that are stable or nearly so in a larger supercell, of 128 atoms whose images lie 15.8 Å apart, and corrected them likewise. That changed their energies by +0.03 eV at +2, −0.03 eV at +1 and +0.01 eV at 0. HSE06 wasn't run in that cell, and its energies at those charges are given the same changes.", "As the Fermi level rises through the gap, the defect's charge goes from +2 to 0. (+2/0) lies 1.15 eV above the valence-band top and 0.27 eV below the conduction-band bottom. It takes more than one electron at once, but there the charge +1 lies 0.06 eV higher, so near that a negative U isn't shown. No negative state was found to be stable in the gap.", "Counting from the valence-band top, the study from r²SCAN's energies, in HSE06's gap of 1.35 eV on r²SCAN's structure, has (+2/+1) at 1.09 eV; (+1/0) unsettled at 1.10 eV. That study's energy at a charge of +1 isn't plain r²SCAN's, whose self-interaction tends to spread a carrier. The trapped electron's energy is taken from its orbital, as calculated in the same structure without that carrier. Not all of that study's levels are settled.", "At a charge of +2, it has 4 Se at 2.44 Å, where Cu had 4 Se at 2.42 Å. At a charge of 0, it has 3 Se at 2.57 to 2.67 Å, 1 Cu at 2.70 Å and 2 Ga at 2.91 Å, where Cu had 4 Se at 2.42 Å, and lies 1.6 Å off the site.", "The defect's own relaxation in HSE06 gained 0.01 eV at +2, 0.01 eV at +1 and 0.01 eV at 0.", "The following capture's numbers are only for information, and aren't settled, since one of its two states isn't counted as stable. At a charge of 0 the defect can capture a hole from the valence-band top, which frees 1.10 eV. The atoms then rearrange, by 13.6 amu^½ Å in mass-weighted distance, and give 0.64 eV to phonons, so the emission peaks at 0.45 eV. An atom moves by 1.5 Å or more, so that distance is too long if a like site lies nearer. By the forces that set off that motion, the phonons' mean energy is 13 meV, and so the Huang–Rhys factor is 48. That makes the band 0.22 eV wide at half its height in the cold, and 0.43 eV at 300 K. The two states' parabolas cross 0.08 eV up, which is the classical barrier to capture without light. Any error in HSE06's gap passes into these energies. This capture is at the level (+1/0), 1.10 eV above the valence-band top and 0.32 eV below the conduction-band bottom. That isn't among the levels above, since the state at a charge of +1 misses being stable by 0.06 eV where it comes nearest. In that state, with one unpaired electron and 37% of the atoms' spin on one Ga, it has 4 Se at 2.57 Å, where Cu had 4 Se at 2.42 Å.", "No run was made at a negative charge, since the search stops where PBEsol shows no level of the defect's own for more electrons, so such a state isn't ruled out."]}, "run_times": {"this_property": ["Our DFT code, r²SCAN single point (8 atoms, 75 k-points): 12 s on 4 vCPUs (Intel Xeon).", "Our DFT code, HSE06 single point with band energies (8 atoms, 5×5×5 k-mesh, bands at 1 k-point): 2.5 min on 16 vCPUs (Intel Xeon).", "Our DFT code, r²SCAN single point with band energies (8 atoms, 5×5×5 k-mesh, bands at 4 k-points): 17 s on 4 vCPUs (Intel Xeon).", "Our DFT code, r²SCAN DFPT Γ-point phonons, permittivity and Born charges with their ground state (8 atoms, 245 k-points, 245-point k-mesh for the density and further k-points of its own for the field's response): 2.4 min on 16 vCPUs (Intel Xeon).", "pydefect, finite-size charge corrections, 21 runs: 1 to 4 s each on 4 vCPUs, summing to 47 s.", "Its runs, timed or not, include those on the perfect crystal, and the semilocal search for the defect's structures."]}}